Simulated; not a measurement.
{"formula": "LaNiHf2N4", "space_group": "Cmcm", "property": "magnetic ground state among collinear orders", "method": {"name": "r²SCAN", "program": "dft", "known_error": "On metals of V to Ni other than oxides and halides in our tests, it told rightly whether a magnet has a net moment or is an antiferromagnet in 82 of 96, made strong magnets' net moments 14% too large on average, and gave moments to 13 of 22 that have no magnetic order. Its competing phases and elements may have used any of our builds. Put on one zero, their energies agreed within 0.13 meV per atom in nine of ten, but about one magnetic run in fifty ended in another state."}, "notes": ["The moments are spins alone, and a site's is that within a sphere whose radius is about 0.4 of its atom's shortest bond.", "A label such as N2 counts that element's sites, in the structure's order.", "The values with spin–orbit coupling rest on a further run, with no atom moved and the spins started along c. All the others leave it out.", "Moments that are too large can reverse the polarisation's sign, as they do in iron.", "In our tests r²SCAN made most magnetic metals' net moments too large, a few by over half. A weak moment can be several times too large, and even a large one may not be real."], "caution": "Some of these results are doubtful; see the notes after them.", "structure": {"cell": {"a": 3.265, "b": 11.014, "c": 11.134}, "sites": [["La", "4c", 0, 0.1031, 0.25], ["Ni", "4c", 0, 0.839, 0.25], ["Hf", "8f", 0, 0.3662, 0.0554], ["N", "4a", 0, 0, 0], ["N", "4c", 0, 0.4371, 0.25], ["N", "8f", 0, 0.2643, 0.6075]], "relaxed_in": "r²SCAN", "starting_structure": "a calculated one from the Alexandria database"}, "values": {"magnetic_order": "ferromagnetic", "kind_of_order_is_decided_in_this_method": false, "net_moment_μB_per_formula_unit": 0.95, "magnetisation_T": 0.11, "site_moments_μB": {"Ni": 0.71, "N2": 0.14, "N3": 0.05}, "spin_polarisation_at_fermi_level_percent": -60, "with_spin_orbit": {"sizes_of_spin_moments_μB": {"Ni": 0.7}, "net_spin_moment_μB_per_formula_unit": 0.94}, "without_it_on_the_same_k_points": {"sizes_of_spin_moments_μB": {"Ni": 0.71}, "net_spin_moment_μB_per_formula_unit": 0.95}, "list_of_orders": [{"order": "spins opposed in none of the Ni–Ni pairs at 5.74 Å and half at 6.12 Å", "energy_meV_per_magnetic_atom": -0.5}, {"order": "parallel spins", "energy_meV_per_magnetic_atom": 0}, {"order": "spins opposed in none of the Ni–Ni pairs at 5.74 Å and all at 6.12 Å", "energy_meV_per_magnetic_atom": 2.3}, {"order": "spins opposed in all of the Ni–Ni pairs at 5.74 Å and none at 6.12 Å", "energy_meV_per_magnetic_atom": 2.5}]}, "ground_state": {"method": "r²SCAN", "program": "dft", "energy_above_hull_meV_per_atom": 28}, "notes_on_the_results": {"notes": ["By their coarse meshes of k-points, the list's energies can be several meV off.", "The polarisation is averaged over about 0.1 eV, and is negative since it favours the minority spin.", "The magnetic order is undecided, since the lowest states are too close to rank with confidence. One of them has opposed spins and no net moment, and the values are for another.", "This is the lowest state found from 12 collinear starts. The list's distances and energies, per Ni, are from rougher runs with fewer k-points, on the structure relaxed from parallel spins. With the two compared states relaxed and with the full k-points, the best other state lies 0.4 meV per Ni higher. The list leaves out further states, from +3.3 up.", "It isn't a half-metal: the majority spin has a gap of 0.27 eV, but the Fermi level lies 0.08 eV below it."]}}